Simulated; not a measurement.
{"material": "amorphous Hf₇₀Al₂₅Si₅ oxynitride with 50% N", "nominal_atomic_percent": {"Al": 10.0, "Hf": 28.0, "N": 30.0, "O": 30.0, "Si": 2.0}, "how_its_cells_were_made": "The learned potential PET-MAD-S 1.6 cooled 6 melts of about 100 atoms (starting temperature 4400 to 4500 K) at 97 to 99 K/ps, with its pressure corrected to DFT's, to 45% of their starting temperature, and then to 300 K in a few ps. VASP, in r²SCAN+rVV10 without spin, then relaxed each glass's atoms and volume at 0 K. Springs kept the hot anions from pairing. So fast a quench leaves more disorder than a real glass has, and the composition may really crystallise or unmix.", "cell": "Number 1 of 6. One cell's values scatter about the glass's.", "atoms_in_the_cell": {"Al": 10, "Hf": 28, "N": 30, "O": 30, "Si": 2}, "structure": {"method": "A learned potential's quench, last relaxed in r²SCAN+rVV10 by our DFT code.", "cubic_cell_side_angstrom": 10.787, "positions_angstrom": {"Al": [[2.04, 10.37, 8.04], [1.72, 5.22, 4.02], [7.35, 0.16, 7.27], [5.96, 5.44, 0.51], [7.47, 8.03, 8.06], [9.79, 3.63, 5.12], [8.64, 1.95, 2.61], [8.5, 1.43, 5.17], [7.52, 4.71, 4.51], [0.76, 3.39, 2.74]], "Hf": [[10.34, 1.78, 8.24], [6.57, 7.87, 5.4], [2.58, 0.31, 3.03], [4.76, 5.9, 8.03], [4.17, 7.59, 0.61], [4.35, 0.15, 10.23], [0.21, 1.32, 0.89], [10.72, 10.62, 5.36], [1.07, 8.2, 2.98], [10.28, 7.23, 5.75], [5.69, 2.21, 4.15], [0.39, 9.17, 0.03], [4.65, 0.1, 6.13], [2.25, 2.86, 5.7], [5.72, 10.33, 2.43], [0.81, 5.98, 0.58], [1.2, 7.22, 8.43], [8.97, 3.6, 10.78], [5.6, 2.97, 7.11], [2.73, 3.02, 9.19], [2.84, 7.92, 5.66], [8.82, 7.2, 0.31], [6.1, 2.34, 0.95], [8.1, 0.07, 10.2], [8.52, 5.43, 7.7], [4.81, 5.36, 4.04], [9.17, 9.57, 2.77], [3.36, 3.62, 1.65]], "N": [[6.86, 6.98, 0.96], [7.25, 8.94, 3.26], [10.77, 5.89, 7.36], [10.31, 8.86, 4.32], [10.64, 7.41, 9.94], [4.05, 3.94, 8.01], [8.33, 7.44, 6.52], [1.35, 6.86, 4.58], [8.34, 3.1, 4.05], [0.63, 3.81, 4.49], [4.59, 0.28, 3.96], [5.08, 3.28, 2.56], [4.11, 2.58, 0.03], [1.63, 4.93, 2.14], [10.3, 7.67, 1.78], [3.19, 4.37, 4.62], [1.23, 3.19, 7.55], [9.51, 0.63, 3.71], [9.63, 3.93, 8.78], [6.21, 0.34, 0.19], [0.84, 10.23, 1.82], [1.53, 5.11, 9.59], [4.18, 2.06, 5.87], [6.87, 1.22, 2.69], [5.94, 4.11, 5.25], [1.9, 2.1, 2.1], [7.03, 4.0, 0.21], [8.74, 1.6, 0.67], [6.88, 6.29, 3.75], [4.59, 7.15, 5.12]], "O": [[1.75, 9.15, 9.26], [8.34, 1.29, 8.52], [6.35, 9.75, 6.1], [0.74, 8.43, 6.78], [9.65, 5.34, 0.68], [3.14, 9.75, 6.78], [2.43, 9.29, 4.1], [6.9, 1.51, 5.91], [3.8, 10.58, 1.39], [8.89, 10.71, 6.23], [3.05, 6.9, 7.54], [5.92, 7.46, 7.47], [2.91, 0.91, 8.87], [0.7, 2.36, 10.05], [4.5, 5.61, 1.67], [8.08, 6.79, 9.16], [5.62, 0.85, 7.9], [7.59, 9.65, 8.57], [8.92, 5.1, 5.61], [6.66, 4.7, 7.78], [1.6, 1.04, 4.8], [5.04, 8.2, 2.32], [0.64, 0.34, 7.31], [10.41, 0.07, 9.96], [10.1, 3.02, 1.88], [4.44, 8.97, 10.05], [2.18, 7.62, 1.01], [9.71, 2.28, 6.25], [4.85, 6.13, 10.01], [8.83, 9.32, 0.58]], "Si": [[6.62, 7.49, 2.55], [0.44, 4.53, 8.32]]}}, "density": {"method": "The volume that VASP's r²SCAN+rVV10 gave after the learned potential's quench.", "known_error": "It was 4% from the measured density (root mean square) in 45 oxide glasses and dense films.", "g_per_cm3": 8.23}, "thermal_conductivity": {"method": "Calculated by the harmonic theory of Allen and Feldman, in r²SCAN+rVV10 without spin, by our plane-wave PAW DFT code. That relaxed the cell's atoms again at its volume, to 0.003 eV/Å, and found its force constants by perturbation theory, at 500 eV and Γ. They were interpolated to 4×4×4 wavevectors, with the long-ranged forces of the Born charges. A mode's diffusivity sums its couplings to the others by the heat flux, and we gave that sum's delta function a Gaussian's standard deviation of 1.2 meV, which is four spacings of the lower half of the modes. The modes have Bose–Einstein statistics, and the structure is frozen at every temperature. Anharmonicity, the long free paths of sound waves, any electrons' heat and a film's interfaces are left out.", "known_error": "It usually reads low, and it failed its check on films. For about 55 bulk oxide glasses at room temperature, it gave a median 0.8 of the measured value, and 0.65 to 1.1 for eight in ten. About a quarter of those were measured as diffusivities, which we multiplied by our own heat capacities. For 19 oxide and nitride films the median was 0.8 too, but that range was 0.5 to 1.6, and it predicted the changes between one laboratory's films no better than assuming none. In–Zn and In–Ga–Zn oxides read 0.45 to 0.75, and no oxide of Hf or Zr could be checked. Other temperatures are nearly unchecked, and the cold values can be much lower still, as Si₃N₄'s was at 100 K.", "cautions": ["Some of these results are doubtful; see the notes after them."], "at_300_k_w_per_m_k": 0.736, "along_x_y_and_z_at_300_k_w_per_m_k": [0.725, 0.768, 0.716], "by_temperature_w_per_m_k": {"100 K": 0.346, "150 K": 0.48, "200 K": 0.589, "250 K": 0.673, "300 K": 0.736, "400 K": 0.819, "500 K": 0.867, "600 K": 0.896}, "notes_on_the_results": {"cautions": ["In this cell, some interpolated modes away from Γ are imaginary, and are left out."]}}, "dielectric_response": {"method": "Perturbation theory in r²SCAN+rVV10 by our DFT code, on a shifted 2×2×2 mesh, with the ions' part from the harmonic modes at Γ. One soft mode can dominate that part in a cell.", "known_error": "These weren't themselves checked against measurements. In 356 oxide cells both constants were a median 2% above those of a method in VASP, whose static constant erred by about 25% against measured oxides. That one was 1.6 to 1.8 times too high for five of nine films with much La or Zr, and only 0.4 to 0.6 of the four highest measured constants, those of Nb₂O₅, SrTa₂O₆, LaLuO₃ and a bismuth borate.", "electronic_dielectric_constant": 5.25, "static_dielectric_constant": 21.1, "mean_born_charges_e": {"Al": 2.87, "Hf": 4.78, "N": -3.08, "O": -2.55, "Si": 3.2}}, "run_times": ["r²SCAN+rVV10 relaxation, perturbation theory with a field and Allen–Feldman sums in our DFT code (100 atoms): 816 s on 16 vCPUs (AMD EPYC)."]}